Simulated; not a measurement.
{"formula": "Sn2P2Se6", "space_group": "P2_1/c", "property": "the band gap in the modified Becke–Johnson potential, a semilocal stand-in for a hybrid", "method": {"name": "the mBJ potential, starting from the crystal as relaxed in r²SCAN+rVV10", "program": "VASP 6.6.1", "run_in": "mBJ", "in_general": "Tran and Blaha's potential (2009) is made for gaps. It is self-consistent on the ground state's structure and magnetic order, without spin–orbit coupling. In our tests against measured gaps, it erred by 0.2 eV without bias for 29 common s–p semiconductors, where r²SCAN was 0.55 too low. mBJ averaged 0.7 too low for wide-gap insulators, 0.4 for empty d shells and 1.3 for copper(I). Open d shells can be far off. VASP gives the potential and its levels, and our own scripts find the band edges.", "caveats": ["The authors of mBJ fitted its two parameters to the measured band gaps of 23 solids, and this crystal may have been among them."]}, "values": {"band_gap_in_mBJ_in_eV": 1.52, "excess_of_the_least_direct_gap_over_the_band_gap_in_mBJ_in_eV": 0.14}, "structure": {"cell": {"a": 6.852, "b": 7.673, "c": 11.909, "beta": 124.36}, "sites": [["Sn", "4e", 0.2482, 0.128, 0.2891], ["P", "4e", 0.1224, 0.6062, 0.0673], ["Se", "4e", 0.1048, 0.1881, 0.9412], ["Se", "4e", 0.2912, 0.6985, 0.9646], ["Se", "4e", 0.3783, 0.0065, 0.7669]], "relaxed_in": "r²SCAN+rVV10", "starting_structure": "a measured one from the Crystallography Open Database"}, "notes_on_the_results": {"notes": ["Band gap in mBJ, by VASP, on the structure that r²SCAN+rVV10 gave: 1.52 eV, indirect, from a point near k = (0, 0.3, 0) to a point near k = (0.43, 0, −0.8). The least direct gap is 1.66 eV, at a point near k = (0.43, 0, −0.71). Here k is in the reciprocal axes of the conventional cell.", "The potential's strength c, which follows from the cell's mean of |∇ρ|/ρ, is 1.22. Becke and Johnson's own potential has c = 1.", "Band gap in r²SCAN+rVV10 itself, by our DFT code in the ground state: 1.36 eV, indirect, from a point near k = (0, 0.3, 0) to a point near k = (0.42, 0.03, −0.76)."]}, "run_times": {"this_calculation": ["VASP, mBJ ground state and band-edge search (20 atoms, 24 k-points): 8.8 min on 16 vCPUs (AMD EPYC)."]}}